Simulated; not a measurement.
{"formula": "Ba3SrSn2O6", "space_group": "P-3m1", "property": "spin–orbit splittings at the band edges", "method": {"name": "r²SCAN with spin–orbit coupling", "program": "dft", "known_error": "In our tests on 11 semiconductors with no atom heavier than tellurium, r²SCAN's split-off energies were typically 5% under the measured ones (in Carrier and Wei, arXiv:cond-mat/0403409), while its gaps are usually too narrow, and its spin splittings have had only one test against measurement (Sakano et al., arXiv:1205.3005)."}, "notes": ["The bands, and so the gap, were made self-consistent with spin–orbit coupling, with no atom moved.", "The crystal has an inversion, which with time reversal keeps every level twofold, so no band's spins are split.", "The remaining notes are on the crystal's structure and ground state.", "The gap in r²SCAN is typically 20 to 30% too narrow, by our tests."], "values": {"r²SCAN_gap_without_the_coupling_eV": 2.28, "r²SCAN_gap_with_the_coupling_eV": 2.28, "valence_top_at": "Γ", "conduction_bottom_at": "K", "valence_spin_splitting_meV": 0, "valence_spin_splitting_coefficient_α_eV_Å": 0, "conduction_spin_splitting_meV": 0, "conduction_spin_splitting_coefficient_α_eV_Å": 0}, "structure": {"cell": {"a": 6.256, "c": 7.099}, "sites": [["Ba", "1a", 0, 0, 0], ["Ba", "2d", "1/3", "2/3", 0.3818], ["Sr", "1b", 0, 0, 0.5], ["Sn", "2d", "1/3", "2/3", 0.8617], ["O", "6i", 0.1772, 0.8228, 0.7043]], "relaxed_in": "r²SCAN", "starting_structure": "a calculated one from the Alexandria database"}, "ground_state": {"method": "r²SCAN", "program": "dft", "energy_above_hull_meV_per_atom": 14, "magnetic_order": "none"}, "notes_on_the_results": {"notes": ["Without the coupling, neither edge is a threefold level that lies clear of the other bands, so no split-off energy is given."]}, "run_times": {"this_property": ["r²SCAN+SOC single point with band energies (12 atoms, 4×4×4 k-mesh, with a search for the band edges over many further k-points): 10 s on 16 vCPUs (AMD EPYC)."]}}